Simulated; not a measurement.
{"formula": "Ca0.4Sr0.6Ni4O8", "space_group": "R-3m", "property": "random alloy", "of": {"alloy": "Ca1-xSrxNi4O8", "x": 0.6}, "method": {"name": "r²SCAN+U (U = 2.4 eV on Ni) on a special quasirandom cell of 130 atoms, at 0 K and without the entropy of mixing; the gap is HSE06's without spin–orbit coupling, from that cell's highest filled level to its lowest empty one", "program": "The DFT code, and icet 4.0 for the arrangement", "known_error": "We have no test on such alloys, and in our tests on seven alloys with a gap and no moments, whose interaction parameters were between 0 and 0.25 eV, those lay 0.03 eV from measured or fitted values on average, usually above."}, "notes": ["In our tests two codes' mixing energies differed by up to 1.3 meV per atom, which here would be 0.07 eV in the interaction parameter.", "r²SCAN+U can choose the wrong magnetic order for an end member, or give one to a crystal that really has none.", "The cell holds only 4 Ca atoms, so it is a rough stand-in for a random alloy.", "The distances are means over each shared site's 6 nearest atoms.", "Our list of phases has no other structure of this formula, so none was compared."], "values": {"band_gap_eV": null, "mixing_energy_meV_per_atom": 3.1, "interaction_parameter_eV_per_shared_site": 0.168, "formation_energy_eV_per_atom": -1.258, "net_spin_moment_μB_per_atom": 0.0, "mean_sizes_of_spin_moments_in_atomic_spheres_μB": {"Ni": 0.43}, "density_g_per_cm3": 4.43, "volume_Å3_per_atom": 12.44, "volume_above_vegards_law_percent": 0.1, "mean_nearest_neighbour_distances_Å": {"Ca–O": 2.4, "Sr–O": 2.49}}, "structure": {"cell": {"a": 5.664, "c": 17.467}, "sites": [[{"Ca": 0.4, "Sr": 0.6}, "3a", 0, 0, 0], ["Ni", "3b", 0, 0, 0.5], ["Ni", "9d", 0.5, 0, 0.5], ["O", "6c", 0, 0, 0.2211], ["O", "18h", 0.156, 0.844, 0.1099]], "relaxed_in": "r²SCAN+U", "starting_structure": "one between the relaxed CaNi4O8 and SrNi4O8, both begun in the structure of CaNi4O8, which is a calculated one from the Materials Project"}, "ground_state": {"method": "r²SCAN+U", "program": "dft", "energy_above_hull_meV_per_atom": 27}, "notes_on_the_results": {"notes": ["Its gap in HSE06 has no value. For this cell, the quick way to the hybrid's levels needs more memory than its run had here, and the other way might outlast the hours that it's given.", "Among measured and predicted phases the hull is of NiO (Fm-3m), SrNiO3 (Pnma), O and CaO2 (C2/c), and lies 24 meV per atom below the end members in this structure, from which the mixing energy is taken.", "The cell's spins were started in the antiferromagnetic order that was found for SrNi4O8. No other start was tried, so a lower state may exist, and a real alloy's spins may be disordered. The mixing energy is taken from each end member's own lowest state, which for CaNi4O8 is antiferromagnetic.", "The structure is the supercell's average, in CaNi4O8's symmetry, and the atoms lie up to 0.12 Å from its sites. A learned potential took the relaxation's first steps, and DFT finished it.", "The formation energy is relative to fcc Ca, fcc Sr (ferromagnetic in r²SCAN+U, unlike the real metal; the moments lower it by about 8 meV per atom), Ni's fitted energy and O₂'s fitted energy."]}, "run_times": {"this_property": ["r²SCAN+U single point, 26 runs: from 6 s (13 atoms, 5×5×5 k-mesh, light settings) to 2.2 min (13 atoms, 4×4×4 k-mesh, spin-polarised) on 4 vCPUs (Intel Xeon), summing to 18 min.", "r²SCAN+U single point, 8 runs (spin-polarised): from 17 s (13 atoms, 400 k-points) to 3.9 min (26 atoms, 200 k-points) on 16 vCPUs (Intel Xeon), summing to 8.5 min.", "r²SCAN+U single point (130 atoms, 36 k-points, spin-polarised): 54 min on 32 vCPUs (Intel Xeon).", "r²SCAN+U search for the lowest filling of the orbitals, 4 runs (13 atoms, 16 k-points, spin-polarised, light settings): 15 to 21 s each on 4 vCPUs (Intel Xeon), summing to 71 s.", "r²SCAN+U relaxation, 2 runs (13 atoms, spin-polarised, 5 steps): 30 s (100 k-points) and 37 s (5×5×5 k-mesh) on 16 vCPUs (Intel Xeon).", "r²SCAN+U relaxation (130 atoms, 18 k-points, spin-polarised, 5 steps): 81 min on 32 vCPUs (AMD EPYC).", "r²SCAN+U single point with band energies, 6 runs (26 atoms, 200 k-points, spin-polarised): from 72 s (bands at 20 k-points) to 5.1 min (bands at 148 k-points) on 16 vCPUs (Intel Xeon), summing to 17 min.", "r²SCAN+U single point with band energies, 2 runs (130 atoms, 36 k-points, spin-polarised): 65 min (bands at 21 k-points) and 2.6 h (bands at 70 k-points) on 32 vCPUs.", "The learned potential PET-OMat, first guess at the structure, which DFT may not use (13 atoms): 9 s on 4 vCPUs (AMD EPYC).", "The learned potential PET-OMat, relaxations of the shaken end members, with the choice of their supercell (130 atoms): 85 s on 4 vCPUs (AMD EPYC).", "icet and the learned potential PET-OMat, search for a special quasirandom structure, and its relaxation to start DFT from (130 atoms): 49 s on 4 vCPUs (AMD EPYC).", "The DFT code, check of an input that wasn't run, unfinished: 41 s on 32 vCPUs (Intel Xeon).", "Together these used 197 vCPU-hours.", "Its runs, timed or not, include those on its pure end members."]}}